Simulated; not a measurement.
{"formula": "RbTlPbO3", "space_group": "P2_1/m", "property": "effective masses", "method": {"name": "r²SCAN without spin–orbit coupling or phonons, as the bare bands' conductivity masses, averaged over each edge's carriers at 300 K", "program": "The DFT code and BoltzTraP2 26.3.1", "known_error": "In our tests against HSE06 with spin–orbit coupling, r²SCAN's mean masses were 8% off for the electrons of 12 semiconductors and 13% off for the holes of nine, which were mostly too light."}, "notes": ["A carrier's mass is the harmonic mean over directions.", "The distance to the next band is the least at one k-point, among the states within 0.1 eV of the edge.", "Spin–orbit coupling on its heavy atoms can change the masses markedly.", "Coordinates of k are in the reciprocal axes of the conventional cell.", "The remaining notes are on the crystal's structure and ground state.", "The gap in r²SCAN is typically 20 to 30% too narrow, by our tests."], "caution": "Some of these results are doubtful; see the notes after them.", "structure": {"cell": {"a": 7.394, "b": 3.408, "c": 10.07, "beta": 95.2}, "sites": [["Rb", "2e", 0.1391, 0.25, 0.1869], ["Tl", "2e", 0.633, 0.25, 0.1136], ["Pb", "2e", 0.1966, 0.25, 0.5655], ["O", "2e", 0.1792, 0.25, 0.8352], ["O", "2e", 0.5755, 0.25, 0.8887], ["O", "2e", 0.8952, 0.25, 0.5753]], "relaxed_in": "r²SCAN", "starting_structure": "a calculated one from the Alexandria database"}, "values": {"electron_mass_mₑ": 0.58, "electron_masses_by_direction_mₑ": {"along b": 0.38, "at 15° from [101]": 0.63, "at 2° from [10−1]": 1.1}, "electron_density_of_states_mass_mₑ": 0.61, "effective_density_of_conduction_states_at_300_K_per_cm3": 1.2e+19, "conduction_bottom_at": "zone-boundary point k = (0, 0, 0.5)", "distance_to_the_next_conduction_band_eV": 1.05, "hole_mass_mₑ": 2.5, "hole_masses_by_direction_mₑ": {"along b": 1.0, "along a": 5.7, "normal to the ab plane": 25}, "hole_density_of_states_mass_mₑ": 5.3, "effective_density_of_valence_states_at_300_K_per_cm3": 3.1e+20, "valence_top_at": "zone-boundary point k = (0.5, 0, −0.5)", "distance_to_the_next_valence_band_eV": 0.06}, "ground_state": {"method": "r²SCAN", "program": "dft", "energy_above_hull_meV_per_atom": 70, "magnetic_order": "none"}, "notes_on_the_results": {"notes": ["HSE06 puts the valence top near k = (0, 0.33, 0), so the holes' masses may differ from these."]}, "run_times": {"this_property": ["r²SCAN single point with band energies (12 atoms, 36 k-points, bands at 59 k-points): 23 s on 4 vCPUs (Intel Xeon).", "r²SCAN single point with band energies, 5 runs (12 atoms, 36 k-points): from 8 s (bands at 102 k-points) to 34 s (bands at 320 k-points) on 16 vCPUs (Intel Xeon), summing to 92 s.", "BoltzTraP2, band interpolation and Boltzmann transport (12 atoms, 5 bands, 659 irreducible k-points): 19 s on 4 vCPUs (AMD EPYC).", "Together these used 27 vCPU-minutes."]}}